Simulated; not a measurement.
{"formula": "CaMgPd2Al2", "space_group": "P-3m1", "property": "relaxed structure and formation energy", "method": {"name": "r²SCAN", "program": "dft", "known_error": "On alloys and other crystals with few anions or none in our tests, it missed measured formation enthalpies by 0.05 eV per atom and volumes by 1.5% on average. Its competing phases and elements may have used any of our builds. Put on one zero, their energies agreed within 0.13 meV per atom in nine of ten, but about one magnetic run in fifty ended in another state."}, "notes": ["A learned potential took the relaxation's first steps, and DFT finished it. No distortion of lower symmetry was looked for, except any that an order of spins or orbitals brings, so the crystal may be unstable against one.", "The hull is built from a list of measured and predicted phases of these elements, in the same method. Most of those were relaxed by a learned potential and then loosely by DFT, which in a few left the potential's cell as it was.", "In our tests the cohesive energies of 22 transition metals missed by 0.4 eV per atom on average, and a compound carries its elements' errors in proportion.", "The states at the Fermi level are averaged over about 0.1 eV.", "Our list of phases has no other structure of this formula, so none was compared."], "structure": {"cell": {"a": 4.392, "c": 6.982}, "sites": [["Ca", "1a", 0, 0, 0], ["Mg", "1b", 0, 0, 0.5], ["Pd", "2d", "1/3", "2/3", 0.3162], ["Al", "2d", "1/3", "2/3", 0.6929]], "relaxed_in": "r²SCAN", "before_relaxation": {"source": "a calculated one from the Alexandria database", "space_group": "P-3m1", "cell": {"a": 4.419, "c": 6.979}, "sites": [["Ca", "1a", 0, 0, 0], ["Mg", "1b", 0, 0, 0.5], ["Pd", "2d", "1/3", "2/3", 0.3121], ["Al", "2d", "1/3", "2/3", 0.6953]]}}, "values": {"formation_energy_eV_per_atom": -0.675, "energy_above_hull_meV_per_atom": 62, "cohesive_energy_eV_per_atom": 3.87, "band_gap_eV": 0.0, "states_at_fermi_level_per_eV_per_atom": 0.41, "unenhanced_sommerfeld_coefficient_mJ_per_K2_per_mol_of_atoms": 0.96, "density_g_per_cm3": 4.71, "volume_Å3_per_atom": 19.44, "magnetic_order": "none", "dimensions_of_bonding": 3, "is_polar": false, "nearest_neighbours_Å": {"Pd–Al": 2.54, "Mg–Pd": 2.84, "Ca–Al": 3.32}, "neighbours": {"Ca": "6 Al at 3.32 Å, 6 Pd at 3.36 Å and 2 Mg at 3.49 Å", "Mg": "6 Pd at 2.84 Å, 6 Al at 2.87 Å and 2 Ca at 3.49 Å", "Pd": "4 Al (3 at 2.54 and 1 at 2.63 Å), 3 Mg at 2.84 Å and 3 Ca at 3.36 Å", "Al": "4 Pd (3 at 2.54 and 1 at 2.63 Å), 3 Mg at 2.87 Å and 3 Ca at 3.32 Å"}, "shortest_distances_of_other_pairs_Å": {"Pd–Pd": 3.61, "Al–Al": 3.7}, "lowest_mixture_of_other_formulas": [{"formula": "CaPd2Al3", "space_group": "P6/mmm", "share_of_atoms": 0.333, "formation_energy_eV_per_atom": -0.808}, {"formula": "CaPdAl", "space_group": "Pbcm", "share_of_atoms": 0.333, "formation_energy_eV_per_atom": -0.756, "structure_is_from": "the Materials Project"}, {"formula": "Mg3Pd2Al", "space_group": "Fd-3m", "share_of_atoms": 0.333, "formation_energy_eV_per_atom": -0.647, "structure_is_by_analogy": true}], "energy_above_that_mixture_meV_per_atom": 62}, "notes_on_the_results": {"notes": ["The formation energy is relative to fcc Ca, hcp Mg, fcc Pd (ferromagnetic in r²SCAN, unlike the real metal; the moments lower that metal by about 10 meV per Pd atom) and fcc Al.", "No lower state came from starting with parallel spins."]}, "run_times": {"relaxation_and_ground_state": ["The learned potential PET-MAD, first guess at the structure, which DFT may not use (6 atoms): 9 s on 4 vCPUs (AMD EPYC).", "r²SCAN single point, 5 runs (6 atoms): from 7 s (320 k-points, light settings) to 14 s (320 k-points, spin-polarised, light settings) on 4 vCPUs, summing to 53 s.", "r²SCAN relaxation (6 atoms, 450 k-points, 6 steps): 20 s on 4 vCPUs (AMD EPYC).", "r²SCAN relaxation (6 atoms, 847 k-points, 5 steps): 9 s on 16 vCPUs (AMD EPYC).", "r²SCAN single point with band energies (6 atoms, 450 k-points, bands at 254 k-points): 18 s on 4 vCPUs (AMD EPYC).", "Together these used 9.1 vCPU-minutes."]}}